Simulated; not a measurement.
{"formula": "BaBeUS4", "space_group": "P2_1/m", "property": "Bader charges", "method": {"name": "r²SCAN, with Bader's analysis of the density", "program": "our DFT code", "known_error": "In our tests on over 100 crystals, our DFT code's and VASP's mean charges of an element differed by 0.01 e in the median, and by about 0.3 e at most, in perchlorates, where our DFT code's match a calculation with all the electrons."}, "notes": ["Sites are numbered by element in the order of the structure's list, and are given only where an element's atoms differ by 0.05 e or more.", "A Bader charge is not an oxidation state: in a salt it's usually smaller, and in an alloy it also counts how the atoms share the space.", "Our own script averages the atoms' charges, and gives any maximum of the density on a bond between two like atoms of a non-metal or metalloid to those atoms.", "The values leave out spin–orbit coupling.", "The remaining notes are on the crystal's structure and ground state.", "A partly filled 5f shell has several states in r²SCAN, and a calculation can end in one that is up to 0.1 eV per atom above the lowest, with another gap and another ranking of the magnetic orders.", "The ground state's moments on uranium are the spins alone, without the orbital moments that spin–orbit coupling brings. The real moments on uranium, and their order, may be quite different, or they may vanish.", "r²SCAN puts the filled 5f levels of uranium too high and the empty ones too low, so the real gap may be much wider than r²SCAN's.", "With spin–orbit coupling a gap in r²SCAN is usually too narrow, so it needn't be nearer the real one than the gap without.", "r²SCAN can choose the wrong magnetic order, or give one to a crystal that really has none."], "caution": "The crystal's structure or ground state is in some doubt; see the notes after the results.", "structure": {"cell": {"a": 6.223, "b": 6.452, "c": 8.459, "beta": 108.76}, "sites": [["Ba", "2e", 0.238, 0.25, 0.4345], ["Be", "2e", 0.7177, 0.25, 0.8209], ["U", "2e", 0.2659, 0.25, 0.9446], ["S", "2e", 0.9086, 0.25, 0.6549], ["S", "2e", 0.9238, 0.25, 0.071], ["S", "4f", 0.4938, 0.5016, 0.7812]], "relaxed_in": "r²SCAN", "starting_structure": "a calculated one from the Alexandria database"}, "values": {"mean_charges_e": {"Ba": 1.53, "Be": 1.67, "U": 2.16, "S": -1.34}, "charges_of_unlike_sites_e": {"S1": -1.39, "S2": -1.31, "S3": -1.33}, "mean_basin_volumes_Å3": {"Ba": 26.5, "Be": 1.9, "U": 19.4, "S": 28.2}}, "ground_state": {"method": "r²SCAN", "program": "our DFT code", "energy_above_hull_meV_per_atom": 33, "magnetic_order": "ferromagnetic", "kind_of_order_is_decided_in_this_method": false}, "notes_on_the_results": {"notes": ["The remaining notes are on the crystal's structure and ground state.", "The magnetic order is undecided, since the lowest states are too close to rank with confidence."]}, "run_times": {"this_property": ["Our DFT code, r²SCAN single point with Bader charges (14 atoms, 192 k-points, spin-polarised): 73 s on 16 vCPUs (Intel Xeon)."]}}